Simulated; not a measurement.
{"formula": "CaAgPaS4", "space_group": "Imma", "property": "band gap", "method": {"name": "HSE06, without phonons or spin–orbit coupling, but for the values that name the coupling", "program": "dft", "known_error": "In our three tests on gaps that end in an empty f level, HSE06 without spin–orbit coupling lay 0 to 1.1 eV above the measured optical gap."}, "notes": ["The change that spin–orbit coupling makes to the gap is from HSE06 made self-consistent with it.", "Coordinates of k are in the reciprocal axes of the conventional cell.", "The remaining notes are on the crystal's structure and ground state.", "Few compounds of Pa have been made, so a missing competing phase is likelier than usual."], "values": {"band_gap_eV": 2.73, "gap_type": "indirect", "valence_top_at": "zone-boundary point k = (0, 0.5, 0.5)", "conduction_bottom_at": "Γ", "least_direct_gap_eV": 2.78, "least_direct_gap_at": "Γ", "band_gap_with_spin_orbit_eV": 2.6, "least_direct_gap_with_spin_orbit_eV": 2.65}, "structure": {"cell": {"a": 7.762, "b": 8.136, "c": 11.2}, "sites": [["Ag", "4e", 0, 0.25, 0.6397], ["Ca", "4c", 0.25, 0.25, 0.25], ["Pa", "4a", 0, 0, 0], ["S", "8h", 0, 0.0062, 0.2302], ["S", "8i", 0.2285, 0.25, 0.9982]], "relaxed_in": "r²SCAN+rVV10", "starting_structure": "a calculated one from the Alexandria database"}, "ground_state": {"method": "r²SCAN+rVV10", "program": "dft", "energy_above_hull_meV_per_atom": 40, "band_gap_eV": 1.76, "band_gap_with_spin_orbit_eV": 1.58, "magnetic_order": "none"}, "run_times": {"this_property": ["HSE06 single point with band energies, 2 runs (14 atoms): 43 s (16 k-points, bands at 1 k-point) and 2.4 min (3×3×3 k-mesh, bands at 7 k-points) on 16 vCPUs (AMD EPYC).", "HSE06+SOC single point with band energies (14 atoms, 16 k-points, bands at 1 k-point): 2.8 min on 32 vCPUs (AMD EPYC).", "Together these used 2.3 vCPU-hours."]}}